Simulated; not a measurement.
{"formula": "Hg3HfS2Cl6", "space_group": "P2_1/c", "property": "orbital make-up of the electronic states", "method": {"name": "r²SCAN+rVV10, with Löwdin's projections of the states", "program": "our DFT code", "known_error": "In our tests on 61 crystals, our DFT code and VASP agreed within 0.05 eV on a centre and 1 point on a share nine times in ten, but another choice of orbitals often changes a share by 10 to 60% of itself, and typically moves a centre by 0.1 eV, or by 0.3 for an early metal's d and 0.7 for a metal's p."}, "notes": ["Our DFT code projects the states on free atoms' orbitals, made orthogonal by Löwdin's method, and our own script averages over energy, so counts and shares are approximate.", "A shell's centre is the mean energy of the middle 80% of its filled states, over all its element's atoms, and its marks are the means around their 10% and 90% points. Its count includes its share of the bonds, so a formally empty shell has one too.", "Energies are from the valence-band top, and states are counted down to −17 eV. A shell may have gaps between its marks, so its centre is a mean and needn't be a level. Weight in a distant band can pull a mark far out, and the centre too.", "The shares of the highest filled and the lowest empty state are means over any states that are degenerate with them. Those within 0.3 eV can differ, since a flatter band nearby can outweigh that state.", "These states are calculated without spin–orbit coupling, which would split Hf 5d and Hg 5d.", "The remaining notes are on the crystal's structure and ground state.", "The gap of a halide in r²SCAN+rVV10 is typically 25 to 35% too narrow, by our tests."], "caution": "Some of these results are doubtful; see the notes after them.", "structure": {"cell": {"a": 6.52, "b": 7.34, "c": 12.931, "beta": 92.33}, "sites": [["Hg", "2a", 0, 0, 0], ["Hg", "4e", 0.0075, 0.1966, 0.2635], ["Hf", "2d", 0.5, 0, 0.5], ["S", "4e", 0.1639, 0.5433, 0.6689], ["Cl", "4e", 0.1758, 0.6425, 0.9402], ["Cl", "4e", 0.3552, 0.0557, 0.669], ["Cl", "4e", 0.3706, 0.2076, 0.9341]], "relaxed_in": "r²SCAN+rVV10", "starting_structure": "a calculated one from the Materials Cloud three-dimensional crystals database, as copied in the data set Massive Atomic Diversity"}, "values": {"filled_shells": {"Hg 5d": {"electrons_per_atom": 9.9, "centre_eV": -5.53, "lower_mark_eV": -6.5, "upper_mark_eV": -4.4}, "Hf 5d": {"electrons_per_atom": 2.4, "centre_eV": null, "lower_mark_eV": null, "upper_mark_eV": -1.5}, "S 3p": {"electrons_per_atom": 4.7, "centre_eV": -2.15, "lower_mark_eV": null, "upper_mark_eV": -0.4}, "Cl 3p": {"electrons_per_atom": 5.5, "centre_eV": -1.7, "lower_mark_eV": -3.4, "upper_mark_eV": -0.4}}, "shares_within_0.3_eV_of_the_valence_band_top_percent": {"Cl 3p": 67, "S 3p": 21, "Hg 5d": 6, "Hf 5d": 1, "the rest": 6}, "shares_within_0.3_eV_of_the_conduction_band_bottom_percent": {"S 3p": 28, "Hf 5d": 15, "Hg 5d": 4, "Cl 3p": 3, "the rest": 50}, "shares_of_the_highest_filled_state_percent": {"Cl 3p": 62, "S 3p": 25, "Hg 5d": 6, "Hf 5d": 1, "the rest": 7}, "shares_of_the_lowest_empty_state_percent": {"S 3p": 32, "Hg 5d": 6, "Hf 5d": 1, "Cl 3p": 1, "the rest": 60}}, "ground_state": {"method": "r²SCAN+rVV10", "program": "our DFT code", "energy_above_hull_meV_per_atom": 0, "magnetic_order": "none"}, "notes_on_the_results": {"notes": ["Part of Hf 5d lies far down, among the s bands, which pull its lower mark down to −13.9 eV, and can pull its centre too, which comes out at −3.87 eV, so neither is given as a value.", "Part of S 3p lies far down, among the s bands, which pull its lower mark down to −6.3 eV, so that isn't given as a value.", "The rest of the states lies in shells that aren't named, such as most elements' outer s, or in no orbital, as between the atoms. At the conduction-band bottom it is so large that the named shells are a poor description. Most metals' empty p shells aren't projected on, so their neighbours' counts and shares take in part of that weight."]}, "run_times": {"this_property": ["Our DFT code, r²SCAN+rVV10 single point with density of states (24 atoms, 48 k-points, 360-point k-mesh for the density of states): 81 s on 16 vCPUs (AMD EPYC)."]}}